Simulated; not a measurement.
{"formula": "Lu3AlO6", "space_group": "Cmc2_1", "property": "large polarons", "method": {"name": "r²SCAN, by Fröhlich's model and Feynman's solution of it, from the band masses, the Born charges and the vibrations at Γ", "program": "dft", "known_error": "In our tests on six simple semiconductors and halides, the electrons' coupling lay within 20% of the value that follows from measurements in five (listed by Devreese, arXiv:cond-mat/0004497) and was half of it in CuCl (whose measured phonon we took from memory), and holes, edges of d or f bands and compounds of Pb, Bi or Po weren't tested."}, "notes": ["r²SCAN puts lutetium's filled 4f level too high, which may make the holes too heavy. In our tests on 66 wide-gap oxides of Lu, their conductivity mass in r²SCAN was typically 1.5 times that on HSE06's bands, and in 20 it was over twice that.", "Masses are in electron masses, at the polar phonons' energy from each band edge, and α is the Fröhlich coupling. The model leaves out short-range forces, which can trap a carrier whatever its α.", "Here k is in the reciprocal vectors of the cell that is given.", "The remaining notes are on the crystal's structure and ground state.", "The gap in r²SCAN is typically 20 to 30% too narrow, by our tests."], "caution": "Some of these results are doubtful; see the notes after them.", "values": {"electron_frohlich_coupling": 1.78, "electron_polaron_binding_meV": 121, "electron_polaron_mass_m_e": 0.58, "hole_frohlich_coupling": 5.08, "hole_polaron_binding_meV": 364, "hole_polaron_mass_m_e": null, "mean_longitudinal_polar_phonon_meV": 66}, "structure": {"cell": {"a": 8.642, "b": 10.806, "c": 5.269}, "sites": [["Lu", "4a", 0, 0.1023, 0], ["Lu", "8b", 0.192, 0.3947, 0.0486], ["Al", "4a", 0, 0.3049, 0.5818], ["O", "4a", 0, 0.2852, 0.2499], ["O", "4a", 0, 0.4572, 0.7091], ["O", "8b", 0.1553, 0.2367, 0.7508], ["O", "8b", 0.1609, 0.0178, 0.2749]], "relaxed_in": "r²SCAN", "starting_structure": "a calculated one from the Materials Project"}, "ground_state": {"method": "r²SCAN", "program": "dft", "energy_above_hull_meV_per_atom": 30, "magnetic_order": "none"}, "notes_on_the_results": {"notes": ["ε∞ is 3.78 and ε₀ is 13.2, and 1/ε∞ − 1/ε₀, as a mean over directions, is 0.189. The longitudinal polar modes that screen most lie between 36 and 98 meV.", "Electrons, at Γ: the conductivity mass is 0.42, and α uses ⟨√m⟩² = 0.42. Summed over the polar modes, α is 1.78, and with a mean phonon of 66 meV the length √(ħ/2mω) is 11.7 Å. The polaron is bound by 121 meV, and its mass is 0.58.", "Holes, at the zone-boundary point k = (0, 1, 0): the conductivity mass is 2.1, and α uses ⟨√m⟩² = 3.4. Summed over the polar modes, α is 5.08, and with a mean phonon of 66 meV the length √(ħ/2mω) is 4.1 Å. The polaron is bound by 364 meV, and its mass is 58. With the band's anisotropy, the coupling is taken to add to the polaron's mass as α = 7.86 would in a round band. By direction and band, the masses run from about 0.77 to 14 or more, so one mass stands for them only roughly. The polaron's mass counts as no value, since at so strong a coupling it rises steeply with any error in α, and the carrier may trap itself."]}, "run_times": {"this_property": ["r²SCAN DFPT Γ-point phonons, permittivity and Born charges with their ground state (20 atoms, 48 k-points, further k-points of its own for the field's response): 64 s on 16 vCPUs (AMD EPYC).", "r²SCAN single point with band energies, 2 runs (20 atoms, 48 k-points, bands at 56 k-points): 15 to 16 s each on 16 vCPUs (AMD EPYC).", "Together these used 25 vCPU-minutes."]}}